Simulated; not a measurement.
{"formula": "Dy2OS2", "space_group": "P2_1/c", "property": "electronic permittivity and Born charges", "method": {"name": "HSE06 perturbation theory, with the ions held, on the structure from r²SCAN", "program": "our DFT code", "known_error": "In our tests of HSE06 on 19 crystals without moments, the electronic permittivity was typically 2% from the measured one, and at worst 35% too low, but no tested crystal had 4f in the core."}, "notes": ["The indices and the reflectance, at normal incidence, hold well below the gap and above the vibrations, and the polarisability is by Clausius and Mossotti's relation. A single permittivity is a mean over directions, and the single index and the reflectance follow from the mean electronic permittivity. The principal indices are listed lowest first, and the birefringence is their spread.", "Tensors have x along a and y in the plane of a and b, and a Born tensor is that of the atom at its site's listed position, with a row for each direction of the field. An element's sites are numbered in the structure's order.", "The structure's stability wasn't tested in HSE06.", "The remaining notes are on the crystal's structure and ground state.", "Dy is calculated as trivalent, with its 4f electrons held in the core, so their moment and levels are left out. Its PAW file is pslibrary's, regenerated with an added f projector that was set by agreement with VASP.", "The gap in r²SCAN is usually too narrow, but the 4f levels that are left out, above all Pr's and Tb's, can really lie inside a wide gap, and make the real one narrower still."], "caution": "Some of these results are doubtful; see the notes after them.", "values": {"electronic_permittivity": 5.54, "refractive_index": 2.35, "principal_refractive_indices": [2.304, 2.371, 2.386], "birefringence": 0.082, "reflectance_below_the_gap": 0.163, "electronic_polarisability_Å3_per_formula_unit": 13.8, "electronic_permittivity_tensor": [[5.51, 0, -0.19], [0, 5.62, 0], [-0.19, 0, 5.49]], "born_charges_e": [{"site": "Dy1", "mean": 3.96, "tensor": [[3.99, 0.16, -0.25], [0.11, 3.88, -0.02], [-0.13, 0, 3.99]]}, {"site": "Dy2", "mean": 3.83, "tensor": [[3.78, -0.05, -0.09], [0.12, 4.09, -0.01], [-0.11, -0.1, 3.64]]}, {"site": "O", "mean": -2.88, "tensor": [[-2.96, 0.17, 0.06], [0.2, -2.91, 0.12], [-0.04, 0.1, -2.78]]}, {"site": "S1", "mean": -2.49, "tensor": [[-2.53, -0.18, 0.37], [-0.18, -2.42, -0.19], [0.28, -0.17, -2.52]]}, {"site": "S2", "mean": -2.42, "tensor": [[-2.28, -0.21, -0.1], [-0.12, -2.64, 0.18], [0, 0.35, -2.34]]}]}, "structure": {"cell": {"a": 8.256, "b": 6.879, "c": 6.849, "beta": 99.44}, "sites": [["Dy", "4e", 0.0763, 0.1434, 0.3218], ["Dy", "4e", 0.3613, 0.5539, 0.2497], ["O", "4e", 0.1166, 0.0871, 0.6498], ["S", "4e", 0.1801, 0.6344, 0.5754], ["S", "4e", 0.4236, 0.2229, 0.4697]], "relaxed_in": "r²SCAN", "starting_structure": "a measured one from the Crystallography Open Database"}, "ground_state": {"method": "r²SCAN", "program": "our DFT code", "energy_above_hull_meV_per_atom": 9, "magnetic_order_without_4f_moments": "none"}, "notes_on_the_results": {"notes": ["The field's k-mesh was a little too coarse. So HSE06's response is corrected by two thirds of the change that r²SCAN shows from that mesh to a converged one, since HSE06's electronic permittivity changed by about that share in our tests. Uncorrected, the mean electronic permittivity is 5.37."]}, "run_times": {"this_property": ["Our DFT code, HSE06 single point (20 atoms, 8 k-points): 54 s on 16 vCPUs (Intel Xeon).", "Our DFT code, HSE06 DFPT permittivity and Born charges with their ground state (20 atoms, 8 k-points): 8.9 min on 16 vCPUs (Intel Xeon).", "Our DFT code, r²SCAN DFPT permittivity and Born charges with their ground state, 2 runs (20 atoms): 36 s (8 k-points) and 7.2 min (30 k-points, 288-point k-mesh for the field's response in a reduced basis) on 16 vCPUs.", "Together these used 4.7 vCPU-hours."]}}